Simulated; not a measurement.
{"material": "amorphous Ge₂₂Te₄₆Se₃₂", "family": "infrared chalcogenide glasses", "design": {"base": "Te", "second": "Se", "second_percent": 32, "third": "Ge", "third_percent": 22, "fourth": null, "fourth_percent": 0}, "nominal_atomic_percent": {"Ge": 22.0, "Se": 32.0, "Te": 46.0}, "method": "One cell of this glass, which learned potentials quenched from the melt and DFT then relaxed. One cell's values scatter about the glass's. The melts were cooled under a load, which was chosen to bring six trial glasses near their measured densities. So fast a quench leaves more disorder than a real glass has, and the composition may really crystallise or unmix. VASP then calculated the cells in r²SCAN+rVV10 at one k-point, without spin. A cell counts as relaxed if no force is over 0.15 eV/Å. A learned potential proposes how the ions follow a strain or a field, and directions in which it slides are pinned. That can leave one cell's modulus a fifth too high. The moduli are Voigt's averages, an upper bound. Neighbours are counted within 0.4 Å of the sum of their covalent radii but not across four-membered rings, and their means are over the atoms. The mean bond length averages each kind of bond's median. The formation energy is from the elements' crystals and molecules, whose runs had their own cutoff and k-meshes, with no correction. The electrons' responses are plain r²SCAN's. The spectrum is of independent electrons on a finer mesh, with the empty bands raised by HSE06's shift. Tauc's line is fitted where α is 100,000 to 400,000 per cm. The index is at 1550 nm, from that spectrum alone. The index leaves out the defects' absorption, below the Tauc gap or under 0.25 eV in r²SCAN. A nearly gapless cell's index can be a fifth from the others'.", "check_against_measurements": {"summary": "Against measurements on chalcogenide films and glasses, this method's mean error, and its root-mean-square error in a change, were: density 3% low and 4% (32 cases, and 1 with no value); Young's modulus 14% low and 20% (32 cases); index 7% high and 11% (18 cases); dielectric constant κ 4% high and 24% (8 cases, and 2 with no value); Tauc gap 22% low and 29% (27 cases). Over amorphous materials of all sorts, they were 1% high and 2% for 50 bond lengths, and 1% high and 13% for 53 coordination numbers. Between like materials the Tauc gap did no better than predicting no change. There were too few cases to judge dielectric constant κ. No formation energy or thermal conductivity was compared.", "properties": {"density": {"bar": "met", "least_change_taken_as_resolved": "10%"}, "Young's modulus": {"bar": "missed, with an error in a change of 20%, against a bar of 13% and 44% for predicting no change", "least_change_taken_as_resolved": "22%"}, "refractive index": {"bar": "missed, with an error in a change of 11%, against a bar of 3.5% and 22% for predicting no change", "least_change_taken_as_resolved": "13%"}, "mean bond length": {"bar": "missed, with an error in a change of 2.7% among films, against a bar of 2% and 22% for predicting no change", "least_change_taken_as_resolved": "4%"}, "mean coordination number": {"bar": "missed, with an error in a change of 13% (15% among films), against a bar of 10% and 69% for predicting no change", "least_change_taken_as_resolved": "17%"}}, "failed": {"Tauc gap, between like materials": "an error in a change of 29%, against a bar of 9% and 24% for predicting no change"}}, "atoms_in_the_cell": {"Ge": 22, "Se": 32, "Te": 46}, "density_g_per_cm3": 5.049, "youngs_modulus_gpa": 19.117, "mean_coordination": 2.48, "mean_bond_length_angstrom": 2.558, "formation_energy_ev_per_atom": -0.044, "refractive_index": 3.942, "tauc_gap_ev": 0.702, "bulk_modulus_gpa": 14.816, "shear_modulus_gpa": 7.439, "hse06_gap_between_levels_at_gamma_ev": 0.536, "failures": ["It gave no response to a field. Its gap in r²SCAN is under 0.25 eV, which is too narrow for a finite field."], "structure_from_the_learned_potential": {"cubic_cell_side_angstrom": 14.835, "positions_angstrom": {"Ge": [[12.202, 6.814, 9.778], [4.332, 7.154, 6.972], [5.585, 11.858, 5.03], [7.75, 9.44, 3.41], [13.016, 12.722, 14.498], [9.112, 13.702, 11.251], [10.728, 1.207, 8.605], [9.961, 3.924, 11.208], [8.115, 10.219, 12.306], [2.318, 10.719, 7.65], [6.063, 8.387, 9.865], [14.417, 9.036, 11.098], [6.09, 13.282, 12.974], [9.457, 6.131, 3.405], [6.917, 4.847, 5.837], [0.533, 5.372, 12.482], [5.493, 2.088, 7.711], [8.249, 6.598, 12.116], [8.372, 1.165, 5.747], [2.632, 7.371, 10.159], [0.042, 10.266, 14.195], [13.231, 3.622, 9.806]], "Se": [[12.362, 5.018, 8.106], [12.178, 3.705, 11.924], [5.47, 9.72, 3.977], [2.897, 8.826, 6.042], [8.875, 8.351, 13.578], [6.449, 8.004, 7.575], [12.565, 10.534, 13.693], [0.401, 12.341, 0.49], [12.753, 10.45, 10.143], [9.858, 11.763, 12.473], [9.07, 2.053, 10.078], [7.96, 9.787, 10.0], [11.545, 13.426, 1.4], [13.054, 1.368, 9.058], [6.793, 13.656, 10.74], [12.819, 14.332, 12.735], [3.479, 5.741, 8.679], [6.023, 6.531, 11.346], [6.0, 10.878, 13.157], [3.944, 9.39, 10.202], [6.721, 4.097, 8.058], [4.137, 2.033, 5.737], [2.632, 6.5, 12.367], [10.346, 2.289, 6.508], [0.522, 7.934, 9.231], [7.336, 11.717, 6.631], [7.522, 7.187, 2.548], [1.217, 10.383, 12.138], [4.88, 5.859, 5.065], [7.057, 0.266, 7.511], [0.635, 4.089, 10.448], [9.186, 0.586, 12.981]], "Te": [[9.12, 10.185, 5.597], [3.314, 13.158, 10.321], [12.9, 0.684, 5.038], [11.368, 13.268, 5.505], [7.828, 14.225, 14.738], [11.168, 11.042, 2.319], [3.456, 12.71, 6.186], [3.512, 10.387, 0.542], [0.737, 4.306, 0.089], [10.352, 13.485, 8.902], [3.176, 1.702, 1.971], [11.514, 7.49, 2.596], [0.234, 14.424, 3.613], [0.184, 8.028, 0.666], [6.148, 13.693, 3.168], [9.539, 6.142, 9.847], [11.628, 9.028, 8.313], [9.2, 14.21, 4.023], [12.023, 8.221, 5.291], [9.7, 3.702, 2.511], [12.129, 1.876, 0.34], [0.694, 3.809, 6.927], [0.06, 1.643, 0.779], [0.049, 8.137, 5.395], [5.656, 4.527, 0.668], [5.157, 8.219, 14.814], [2.066, 9.198, 2.527], [3.535, 13.83, 13.11], [8.6, 10.842, 1.366], [0.589, 6.026, 3.631], [5.944, 2.873, 11.568], [4.024, 1.907, 9.853], [6.963, 2.769, 4.211], [12.227, 4.407, 1.502], [13.463, 7.229, 12.856], [0.714, 13.931, 9.867], [13.95, 3.909, 4.595], [9.202, 6.107, 5.978], [3.662, 13.846, 1.876], [0.35, 0.334, 12.378], [14.668, 11.741, 3.978], [1.909, 1.388, 6.846], [3.727, 6.397, 1.453], [8.662, 4.377, 13.401], [4.487, 2.4, 14.145], [14.591, 11.387, 6.712]]}}, "structure_relaxed_by_dft": {"cubic_cell_side_angstrom": 14.868, "positions_angstrom": {"Ge": [[11.993, 6.896, 9.775], [4.37, 7.15, 7.005], [5.704, 11.845, 4.838], [7.839, 9.343, 3.34], [13.015, 12.748, 14.537], [9.131, 13.853, 11.32], [10.77, 1.235, 8.633], [9.903, 3.97, 11.175], [8.133, 10.283, 12.421], [2.466, 10.88, 7.393], [6.0, 8.454, 9.945], [14.37, 9.122, 11.107], [6.171, 13.353, 13.207], [9.484, 5.965, 3.435], [6.936, 4.76, 5.899], [0.52, 5.462, 12.482], [5.472, 2.033, 7.732], [8.185, 6.674, 12.126], [8.369, 1.084, 5.84], [2.551, 7.505, 10.14], [14.854, 10.252, 14.26], [13.224, 3.724, 9.766]], "Se": [[12.35, 5.118, 8.079], [12.135, 3.873, 11.876], [5.545, 9.789, 3.67], [2.976, 8.781, 5.986], [8.928, 8.38, 13.639], [6.5, 7.879, 7.717], [12.517, 10.528, 13.82], [0.362, 12.333, 0.504], [12.456, 10.328, 10.371], [9.88, 11.853, 12.46], [9.083, 2.029, 10.103], [7.917, 9.832, 10.109], [11.655, 13.531, 1.473], [13.091, 1.444, 9.076], [6.764, 13.729, 10.935], [12.904, 14.311, 12.684], [3.411, 5.81, 8.735], [5.888, 6.73, 11.561], [6.048, 10.945, 13.348], [3.876, 9.514, 10.085], [6.614, 4.071, 8.157], [4.07, 1.925, 5.815], [2.585, 6.641, 12.363], [10.311, 2.301, 6.55], [0.439, 8.059, 9.204], [7.145, 11.46, 6.671], [7.568, 7.049, 2.548], [1.145, 10.419, 12.186], [4.946, 5.851, 5.108], [7.013, 0.208, 7.611], [0.61, 4.132, 10.475], [9.243, 0.657, 13.086]], "Te": [[9.055, 10.134, 5.579], [3.519, 13.774, 10.078], [12.845, 0.736, 4.883], [11.593, 13.398, 5.889], [7.996, 14.23, 0.007], [11.416, 11.259, 2.632], [3.411, 12.697, 5.614], [3.369, 10.358, 0.53], [0.907, 4.397, 0.025], [10.404, 13.553, 8.961], [3.202, 1.665, 1.942], [11.535, 7.318, 2.561], [0.3, 14.549, 3.647], [0.129, 8.0, 0.676], [6.449, 13.73, 3.155], [9.324, 6.128, 9.779], [11.763, 9.075, 8.211], [9.186, 14.0, 4.306], [12.054, 8.271, 5.118], [9.766, 3.493, 2.595], [12.231, 1.872, 0.122], [0.703, 3.859, 6.925], [0.124, 1.708, 0.448], [0.036, 8.022, 5.403], [5.728, 4.546, 0.758], [5.265, 8.359, 0.224], [1.968, 9.171, 2.592], [3.632, 13.913, 13.527], [8.967, 10.655, 1.38], [0.575, 6.005, 3.608], [6.008, 2.796, 11.573], [3.937, 1.887, 9.944], [6.956, 2.669, 4.269], [12.278, 4.301, 1.55], [13.469, 7.267, 12.846], [0.831, 13.772, 9.805], [14.023, 3.794, 4.565], [9.243, 5.992, 6.014], [3.736, 13.885, 1.63], [0.397, 0.236, 12.322], [14.702, 11.878, 3.91], [1.859, 1.41, 7.021], [3.787, 6.422, 1.539], [8.47, 4.351, 13.318], [4.614, 2.45, 14.182], [14.703, 11.552, 6.664]]}}, "run_times": ["melt and quench on a learned NEP in LAMMPS, and an anneal on PET-MAD-S 1.6, 6 runs (100 atoms): 1,061 to 1,661 s each on 4 vCPUs (AMD EPYC).", "r²SCAN+rVV10 relaxation in VASP, 6 runs (100 atoms): 505 to 2,236 s each on 16 vCPUs (AMD EPYC, Intel Xeon).", "r²SCAN response to a field in VASP, with no result, 2 runs: 61 to 9,209 s each on 16 vCPUs (AMD EPYC, Intel Xeon).", "r²SCAN+rVV10 elastic constants in VASP, 6 runs (100 atoms): 648 to 1,167 s each on 16 vCPUs (AMD EPYC, Intel Xeon).", "HSE06 levels in VASP, 4 runs (100 atoms): 166 to 250 s each on 16 vCPUs (AMD EPYC, Intel Xeon).", "r²SCAN optical spectrum in VASP, 4 runs (100 atoms): 793 to 1,062 s each on 16 vCPUs (AMD EPYC).", "r²SCAN response to a field in VASP, 2 runs (100 atoms): 3,186 to 4,561 s each on 16 vCPUs (AMD EPYC).", "r²SCAN+rVV10 force constants in VASP, 2 runs (100 atoms): 629 to 906 s each on 16 vCPUs (AMD EPYC, Intel Xeon)."]}